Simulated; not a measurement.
{"formula": "Sr2AgZn", "space_group": "P4/mmm", "property": "plasma frequency and Fermi velocity", "method": {"name": "r²SCAN", "program": "The DFT code and BoltzTraP2 26.3.1", "known_error": "In our tests on 28 metals, its plasma frequencies missed the measured ones by 13% in the median and were mostly too high, most of all in the magnets Fe and FeSn, at 1.7 and 2.6 times the measured."}, "notes": ["BoltzTraP2 interpolated the bands from 175 irreducible k-points. The sums over the Fermi surface are at 300 K, without spin–orbit coupling. The plasma frequency is Drude's, unscreened. All electrons are taken to have one mean free path λ, which isn't calculated. Correlations that make electrons heavier are left out."], "caution": "The crystal's structure or ground state is in some doubt; see the notes after the results.", "values": {"plasma_frequency_eV": 5.04, "rms_fermi_velocity_1e5_m_per_s": 5.86, "resistivity_times_mean_free_path_1e-16_ohm_m2": 12.7, "lowest_plasma_frequency_eV": 4.92, "highest_plasma_frequency_eV": 5.28, "resistivity_times_mean_free_path_along_best_axis_1e-16_ohm_m2": 12.5, "resistivity_times_mean_free_path_along_worst_axis_1e-16_ohm_m2": 12.8}, "structure": {"cell": {"a": 3.891, "c": 7.784}, "sites": [["Sr", "2g", 0, 0, 0.2531], ["Ag", "1c", 0.5, 0.5, 0], ["Zn", "1d", 0.5, 0.5, 0.5]], "relaxed_in": "r²SCAN", "starting_structure": "a calculated one from the Alexandria database"}, "ground_state": {"method": "r²SCAN", "program": "dft", "energy_above_hull_meV_per_atom": 54, "magnetic_order": "none"}, "notes_on_the_results": {"notes": ["The plasma frequency is 4.92 eV in the ab plane and 5.28 along c, with a root mean square of 5.04. On their own k-mesh, these sums have 0.83 states per eV and atom at the Fermi level.", "The resistivity times λ is 12.8 × 10⁻¹⁶ Ω m² in the ab plane and 12.5 along c, with a harmonic mean of 12.7.", "The remaining notes are on the crystal's structure and ground state.", "Another structure of this formula, one from OQMD in space group Amm2, lies 50 meV per atom below the crystal."]}, "run_times": {"this_property": ["r²SCAN single point with band energies, 3 runs (4 atoms, 384 k-points): from 13 s (bands at 72 k-points) to 23 s (bands at 320 k-points) on 4 vCPUs (Intel Xeon), summing to 52 s.", "BoltzTraP2, band interpolation and Boltzmann transport, 2 runs (4 atoms, 5 bands): 8 s (72 irreducible k-points) and 9 s (175 irreducible k-points) on 4 vCPUs (AMD EPYC).", "Together these used 4.6 vCPU-minutes."]}}